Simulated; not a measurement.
{"formula": "TiSnO4", "space_group": "Cmmm", "property": "orbital make-up of the electronic states", "method": {"name": "r²SCAN, with Löwdin's projections of the states", "program": "our DFT code", "known_error": "In our tests on 61 crystals, our DFT code and VASP agreed within 0.05 eV on a centre and 1 point on a share nine times in ten, but another choice of orbitals often changes a share by 10 to 60% of itself, and typically moves a centre by 0.1 eV, or by 0.3 for an early metal's d and 0.7 for a metal's p."}, "notes": ["Our DFT code projects the states on free atoms' orbitals, made orthogonal by Löwdin's method, and our own script averages over energy, so counts and shares are approximate.", "A shell's centre is the mean energy of the middle 80% of its filled states, over all its element's atoms, and its marks are the means around their 10% and 90% points. Its count includes its share of the bonds, so a formally empty shell has one too.", "What a shell has below the lowest energy that is counted, as in the 2s bands of N, O and F, is left out, so its count can be short.", "Energies are from the valence-band top, and states are counted down to −12 eV, or −17 for Sn 5s. A shell may have gaps between its marks, so its centre is a mean and needn't be a level. Weight in a distant band can pull a mark far out, and the centre too.", "The shares of the highest filled and the lowest empty state are means over any states that are degenerate with them. Those within 0.3 eV can differ, since a flatter band nearby can outweigh that state.", "The rest of the states lies in shells that aren't named, such as most elements' outer s, or in no orbital, as between the atoms. Most metals' empty p shells aren't projected on, so their neighbours' counts and shares take in part of that weight.", "These states are calculated without spin–orbit coupling, which would split Sn 5p.", "The remaining notes are on the crystal's structure and ground state.", "The gap in r²SCAN is typically 20 to 30% too narrow, by our tests."], "values": {"filled_shells": {"Ti 3d": {"electrons_per_atom": 1.9, "centre_eV": -3.41, "lower_mark_eV": -5.5, "upper_mark_eV": -1.7}, "Sn 5s": {"electrons_per_atom": 0.6, "centre_eV": -6.77, "lower_mark_eV": -7.2, "upper_mark_eV": -4.7}, "Sn 5p": {"electrons_per_atom": 0.8, "centre_eV": -4.25, "lower_mark_eV": -5.4, "upper_mark_eV": -2.3}, "O 2p": {"electrons_per_atom": 5.0, "centre_eV": -2.65, "lower_mark_eV": -5.4, "upper_mark_eV": -0.9}}, "shares_within_0.3_eV_of_the_valence_band_top_percent": {"O 2p": 99, "the rest": 1}, "shares_within_0.3_eV_of_the_conduction_band_bottom_percent": {"Ti 3d": 78, "Sn 5s": 11, "O 2p": 7, "the rest": 4}, "shares_of_the_highest_filled_state_percent": {"O 2p": 99}, "shares_of_the_lowest_empty_state_percent": {"Ti 3d": 76, "Sn 5s": 15, "O 2p": 3, "the rest": 6}}, "structure": {"cell": {"a": 6.619, "b": 6.643, "c": 3.071}, "sites": [["Ti", "2a", 0, 0, 0], ["Sn", "2c", 0.5, 0, 0.5], ["O", "4g", 0.2969, 0, 0], ["O", "4j", 0, 0.1871, 0.5]], "relaxed_in": "r²SCAN", "starting_structure": "a calculated one from the Materials Project"}, "ground_state": {"method": "r²SCAN", "program": "our DFT code", "energy_above_hull_meV_per_atom": 25, "magnetic_order": "none"}, "run_times": {"this_property": ["Our DFT code, r²SCAN single point with density of states (6 atoms, 288 k-points, 2,592-point k-mesh for the density of states): 13 s on 4 vCPUs (AMD EPYC)."]}}